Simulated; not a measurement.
{"formula": "BaLa14Y", "space_group": "Amm2", "property": "Bader charges", "method": {"name": "r²SCAN, with Bader's analysis of the density", "program": "our DFT code", "known_error": "In our tests on over 100 crystals, our DFT code's and VASP's mean charges of an element differed by 0.01 e in the median, and by about 0.3 e at most, in perchlorates, where our DFT code's match a calculation with all the electrons."}, "notes": ["Sites are numbered by element in the order of the structure's list, and are given only where an element's atoms differ by 0.05 e or more.", "A Bader charge is not an oxidation state: in a salt it's usually smaller, and in an alloy it also counts how the atoms share the space.", "Our own script averages the atoms' charges, and gives any maximum of the density on a bond between two like atoms of a non-metal or metalloid to those atoms.", "Electrons between the atoms, as in an electride, count as an atom's unless the density has a maximum there.", "The remaining notes are on the crystal's structure and ground state.", "r²SCAN can give a metal moments that are too large, or that the real one lacks, and can choose the wrong order."], "structure": {"cell": {"a": 12.185, "b": 7.708, "c": 13.306}, "sites": [["Ba", "2a", 0, 0, 0], ["La", "2b", 0.5, 0, -0.0002], ["La", "2b", 0.5, 0, 0.5009], ["La", "4c", 0.2475, 0, 0.6655], ["La", "4c", 0.2549, 0, 0.1711], ["La", "4d", 0, 0.2495, 0.2466], ["La", "4e", 0.5, 0.2485, 0.7502], ["La", "8f", 0.2524, 0.2417, 0.4149], ["Y", "2a", 0, 0, 0.4989]], "relaxed_in": "r²SCAN", "starting_structure": "a calculated one from the Alexandria database"}, "values": {"mean_charges_e": {"Ba": 0.47, "La": -0.03, "Y": 0.02}, "charges_of_unlike_sites_e": {"La1": 0.02, "La2": 0.02, "La3": -0.02, "La4": -0.09, "La5": -0.04, "La6": 0.02, "La7": -0.07}, "mean_basin_volumes_Å3": {"Ba": 34.3, "La": 39.6, "Y": 36.5}}, "ground_state": {"method": "r²SCAN", "program": "our DFT code", "energy_above_hull_meV_per_atom": 38, "magnetic_order": "antiferromagnetic"}, "run_times": {"this_property": ["Our DFT code, r²SCAN single point with Bader charges (16 atoms, 360 k-points, spin-polarised): 21 min on 16 vCPUs (AMD EPYC).", "Our DFT code, r²SCAN single point with Bader charges (16 atoms, 360 k-points, spin-polarised): 32 min on 32 vCPUs (Intel Xeon).", "Our DFT code, r²SCAN single point with Bader charges, with its SCF unconverged (16 atoms, 360 k-points, spin-polarised): 27 min on 16 vCPUs (AMD EPYC).", "Together these used 30 vCPU-hours."]}}